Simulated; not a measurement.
{"formula": "Zr3SiO8", "space_group": "I-42m", "property": "pair of antisites", "of": {"defect": "Si and Zr on each other's sites", "charge": 0}, "method": {"name": "r²SCAN supercell, relaxed in a fixed cell", "program": "dft", "known_error": "It wasn't checked against measurement; in our tests larger cells changed it by up to 0.52 eV, and may change it by more where the two atoms aren't neighbours or leave their sites."}, "notes": ["Two nearby atoms of unlike elements, from among Si and Zr, were exchanged in a supercell of 108 atoms that repeats every 10.5 Å, and all atoms were relaxed in the fixed cell.", "Only the neutral defect was calculated, though in a crystal with a gap a charged one may cost less.", "An element's sites are numbered in the order in which the structure lists them.", "The remaining notes are on the crystal's structure and ground state.", "The gap in r²SCAN is typically 20 to 30% too narrow, by our tests."], "structure": {"cell": {"a": 4.966, "c": 10.455}, "sites": [["Zr", "2a", 0, 0, 0], ["Zr", "4d", 0, 0.5, 0.25], ["Si", "2b", 0, 0, 0.5], ["O", "8i", 0.1893, 0.1893, 0.1613], ["O", "8i", 0.201, 0.201, 0.4161]], "relaxed_in": "r²SCAN", "starting_structure": "a calculated one from the Open Quantum Materials Database"}, "values": {"energy_to_exchange_two_nearby_atoms_eV": 1.77}, "ground_state": {"method": "r²SCAN", "program": "dft", "energy_above_hull_meV_per_atom": 47, "magnetic_order": "none"}, "notes_on_the_results": {"notes": ["The cheapest pair is Si–Zr2 (3.61 Å), whose exchange takes 1.77 eV.", "The mean distance to the atoms that were nearest to each site goes from 1.66 to 1.98 Å with Zr on Si's site (4 O) and from 2.03 to 1.67 Å with Si on Zr2's site (4 O). The distances that shorten by 0.4 Å or more, to under 3.6 Å, are 4 O–O from 3.16 to 2.65 Å and 2 O–O from 3.61 to 2.90 Å.", "The crystal's gap in r²SCAN is 4.53 eV, and the swap leaves no level deep in it, and no free electrons or holes.", "A learned potential (PET-OMat) gave DFT its first guess, and found no other low minimum by pushing the atoms around this pair, leaving aside any in which it goes back. A further pair was relaxed only with that potential, which puts Si–Zr1 (3.51 Å) higher, though it can misrank them."]}, "run_times": {"this_property": ["The learned potential PET-OMat, relaxations of a supercell with an antisite pair (108 atoms, 2 defect positions): 79 s on 16 vCPUs (AMD EPYC).", "r²SCAN relaxation in a fixed cell, 2 runs (108 atoms, 4 k-points, 5 steps): 22 to 33 s each on 16 vCPUs (AMD EPYC).", "r²SCAN single point, 3 runs (108 atoms): from 20 s (4 k-points, spin-polarised) to 1.9 min (3×3×3 k-mesh) on 16 vCPUs, summing to 2.5 min.", "r²SCAN single point, 2 runs (12 atoms): 6 s (36 k-points) and 13 s (243 k-points) on 4 vCPUs (Intel Xeon).", "Together these used 78 vCPU-minutes.", "Its runs, timed or not, include those on the perfect crystal."]}}